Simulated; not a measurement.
{"formula": "V2MnIr", "space_group": "F-43m", "property": "plasma frequency and Fermi velocity", "method": {"name": "r²SCAN", "program": "The DFT code and BoltzTraP2 26.3.1", "known_error": "In our tests on 28 metals, its plasma frequencies missed the measured ones by 13% in the median and were mostly too high, most of all in the magnets Fe and FeSn, at 1.7 and 2.6 times the measured."}, "notes": ["BoltzTraP2 interpolated the bands from 816 irreducible k-points. The sums over the Fermi surface are at 300 K, without spin–orbit coupling. The plasma frequency is Drude's, unscreened. All electrons are taken to have one mean free path λ, which isn't calculated. Correlations that make electrons heavier are left out.", "These are the figures of the magnetic order that is given, and can change much with that order.", "The remaining notes are on the crystal's structure and ground state.", "r²SCAN can give a metal moments that are too large, or that the real one lacks, and can choose the wrong order.", "r²SCAN's large moments on V made several metals' volumes over 5% too large in our tests."], "caution": "Some of these results are doubtful; see the notes after them.", "structure": {"cell": {"a": 6.022}, "sites": [["V", "4a", 0, 0, 0], ["V", "4c", 0.25, 0.25, 0.25], ["Mn", "4b", 0.5, 0.5, 0.5], ["Ir", "4d", 0.75, 0.75, 0.75]], "relaxed_in": "r²SCAN", "starting_structure": "a calculated one from the Open Quantum Materials Database"}, "values": {"plasma_frequency_eV": 1.33, "rms_fermi_velocity_1e5_m_per_s": 3.14, "resistivity_times_mean_free_path_1e-16_ohm_m2": 98.1, "spin_polarisation_of_current_percent": -83}, "ground_state": {"method": "r²SCAN", "program": "dft", "energy_above_hull_meV_per_atom": 0, "magnetic_order": "ferrimagnetic"}, "notes_on_the_results": {"notes": ["The mean plasma frequency is 0.39 eV for the majority spin and 1.28 eV for the minority spin, which add in squares. In these sums the two spins have 0.03 and 0.07 states per eV and atom, with root-mean-square velocities of 1.75 and 3.52 × 10⁵ m/s. With one relaxation time, the current's spin polarisation is 83%, in favour of the minority spin.", "In this method it has few carriers, whose number rests on a slight overlap of the bands, so these figures are only rough."]}, "run_times": {"this_property": ["r²SCAN single point with band energies, 6 runs (4 atoms, 16×16×16 k-mesh, spin-polarised): from 24 s (bands at 56 k-points) to 48 s (bands at 320 k-points) on 4 vCPUs, summing to 3.4 min.", "r²SCAN single point with band energies (4 atoms, 16×16×16 k-mesh, bands at 816 k-points, spin-polarised): 13 s on 16 vCPUs (AMD EPYC).", "BoltzTraP2, band interpolation and Boltzmann transport, 4 runs (4 atoms, 8 bands): from 7 s (56 irreducible k-points) to 16 s (816 irreducible k-points) on 4 vCPUs (Intel Xeon), summing to 41 s.", "Together these used 20 vCPU-minutes."]}}